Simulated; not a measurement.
{"formula": "CsCaTmCl6", "space_group": "P312", "property": "electric field gradients and quadrupole couplings", "method": {"name": "r²SCAN+rVV10", "program": "our DFT code", "known_error": "In our tests on 74 crystals, 83 quadrupole couplings of various elements lay typically 10% from the measured ones, and within 25% four times in five, though small ones can be far off."}, "notes": ["The gradients are for atoms at rest. Vzz is the tensor's principal value of largest size. A coupling is the size of eQVzz/h, for the isotope's tabulated quadrupole moment Q (Stone, IAEA, INDC(NDS)-0833, 2021).", "Any hyperfine field from the 4f moments of Tm is left out.", "The remaining notes are on the crystal's structure and ground state.", "Tm is calculated as trivalent, with its 4f electrons held in the core, so their moment and levels are left out. Its PAW file is pslibrary's, regenerated with an added f projector that was set by agreement with VASP.", "Tm's empty 4f level may really lie below the conduction band, and narrow the gap.", "The gap in r²SCAN+rVV10 is usually too narrow, unless a real 4f level lies inside it."], "caution": "Some of these results are doubtful; see the notes after them.", "values": {"sites": {"Cs": {"Vzz_1e21_V_per_m2": -3.11, "asymmetry": 0.0, "isotope": "133Cs", "quadrupole_coupling_size_MHz": 0.258, "highest_NQR_line_MHz": 0.055}, "Ca": {"Vzz_1e21_V_per_m2": 0.32, "asymmetry": 0.0, "isotope": "43Ca", "quadrupole_coupling_size_MHz": 0.32, "highest_NQR_line_MHz": 0.069}, "Tm": {"Vzz_1e21_V_per_m2": null}, "Cl": {"Vzz_1e21_V_per_m2": 2.98, "asymmetry": 0.93, "Vzz_axis": "towards a neighbouring Tm", "isotope": "35Cl", "quadrupole_coupling_size_MHz": 5.88, "highest_NQR_line_MHz": 3.34}}}, "structure": {"cell": {"a": 6.984, "c": 7.412}, "sites": [["Cs", "1a", 0, 0, 0], ["Ca", "1d", "1/3", "2/3", 0.5], ["Tm", "1f", "2/3", "1/3", 0.5], ["Cl", "6l", 0.3848, 0.0135, 0.704]], "relaxed_in": "r²SCAN+rVV10", "starting_structure": "a calculated one from the Alexandria database"}, "ground_state": {"method": "r²SCAN+rVV10", "program": "our DFT code", "energy_above_hull_meV_per_atom": 30, "magnetic_order_without_4f_moments": "none"}, "notes_on_the_results": {"notes": ["In 10²¹ V/m², Vzz comes out as −1.43 (asymmetry 0.00) at Tm. That isn't given as a value, since the 4f electrons are frozen as a round shell, which leaves out their own gradient.", "By Löwdin's projections, Cl's p orbital along the axis of Vzz holds 1.79 electrons, and the two across it 1.85 each on average. These counts move charge from anions to cations, so they compare only between sites with like neighbours, and to about 0.03 electron. In our tests an imbalance of under 0.2 electron followed the gradient poorly.", "Where the asymmetry is near 1, Vzz's sign and axis say little."]}, "run_times": {"this_property": ["Our DFT code, r²SCAN+rVV10 single point with electric field gradients (9 atoms, 150 k-points): 43 s on 4 vCPUs (Intel Xeon).", "Our DFT code, r²SCAN+rVV10 single point (9 atoms, 150 k-points): 53 s on 4 vCPUs (Intel Xeon).", "Together these used 6.4 vCPU-minutes."]}}